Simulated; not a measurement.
{"series": "In–Pt pairs in conductors", "what_changes": "the host", "about": "These values are gathered from the members' own records, and the series may have further members that aren't given here. A pair of members is compared in the methods that have both. The methods disagree on it if two put it in opposite orders, each by more than any stated margin, and it's otherwise too close to tell if one is within that margin. Signs are counted likewise. A percentage is null where the mean size is within the margin. Agreement between methods doesn't show that they're right.", "quantities": [{"quantity": "the greatest binding energy among the forms calculated, positive where the two attract, in eV", "methods_and_checks": ["Plane-wave PAW DFT in VASP 6.6.1, at 0 K and with no zero-point energy, in one periodic supercell of the ideal crystal. The learned potential PET-MAD proposed starts, and r²SCAN relaxed them. PBEsol and RPBE are single points on those structures, scaled to each one's own volume, and might themselves prefer others. All three share r²SCAN's corrections for a denser k-mesh and for elastic images. Against five measured pairs of substitutional metals in Cu and Ag, r²SCAN's mean error is 0.03 eV (29%), and it missed our mark on their differences, so close members may be out of order. It binds six measured pairs with interstitial guests in Nb and Ta 8 to 80% too weakly, which met our mark for two interstitials, and missed it for an interstitial with a substitutional guest. Compounds haven't been checked. In three tests in Al and Cu, a larger cell moved r²SCAN's values by 0.001 to 0.08 eV (2 to 60%)."], "members": [{"member": "Ag, with In (in place of Ag) and Pt (in place of Ag)", "note": "r²SCAN's are 2.78 Å apart. Its own record lists doubts.", "r²SCAN": 0.124, "PBEsol": 0.113, "RPBE": 0.106}, {"member": "Cu, with In (in place of Cu) and Pt (in place of Cu)", "note": "r²SCAN's are 2.66 Å apart.", "r²SCAN": 0.036, "PBEsol": 0.029, "RPBE": 0.057}], "agreement": {"margin": 0.02, "all methods": {"on_each_member's_sign": {"agree": 2, "disagree": 0}, "on_each_pair's_order": {"agree": 1, "disagree": 0}}, "PBEsol against r²SCAN": {"on_each_member's_sign": {"agree": 2, "disagree": 0}, "on_each_pair's_order": {"agree": 1, "disagree": 0}, "mean_difference": -0.009, "mean_absolute_difference_as_percent_of_the_mean_size": 11.2, "mean_absolute_difference_in_changes_between_members_as_percent_of_their_mean_size": 4.5}, "RPBE against r²SCAN": {"on_each_member's_sign": {"agree": 2, "disagree": 0}, "on_each_pair's_order": {"agree": 1, "disagree": 0}, "mean_difference": 0.0015, "mean_absolute_difference_as_percent_of_the_mean_size": 24.4, "mean_absolute_difference_in_changes_between_members_as_percent_of_their_mean_size": 44.3}}}, {"quantity": "the binding energy of the closest form calculated (r²SCAN's lowest of any within 0.15 Å of the least distance), positive where the two attract, in eV", "methods_and_checks": ["Plane-wave PAW DFT in VASP 6.6.1, at 0 K and with no zero-point energy, in one periodic supercell of the ideal crystal. The learned potential PET-MAD proposed starts, and r²SCAN relaxed them. PBEsol and RPBE are single points on those structures, scaled to each one's own volume, and might themselves prefer others. All three share r²SCAN's corrections for a denser k-mesh and for elastic images. Against five measured pairs of substitutional metals in Cu and Ag, r²SCAN's mean error is 0.03 eV (29%), and it missed our mark on their differences, so close members may be out of order. It binds six measured pairs with interstitial guests in Nb and Ta 8 to 80% too weakly, which met our mark for two interstitials, and missed it for an interstitial with a substitutional guest. Compounds haven't been checked. In three tests in Al and Cu, a larger cell moved r²SCAN's values by 0.001 to 0.08 eV (2 to 60%)."], "members": [{"member": "Ag, with In (in place of Ag) and Pt (in place of Ag)", "note": "r²SCAN's are 2.78 Å apart. Its own record lists doubts.", "r²SCAN": 0.124, "PBEsol": 0.113, "RPBE": 0.106}, {"member": "Cu, with In (in place of Cu) and Pt (in place of Cu)", "note": "r²SCAN's are 2.66 Å apart.", "r²SCAN": 0.036, "PBEsol": 0.028, "RPBE": 0.057}], "agreement": {"margin": 0.02, "all methods": {"on_each_member's_sign": {"agree": 2, "disagree": 0}, "on_each_pair's_order": {"agree": 1, "disagree": 0}}, "PBEsol against r²SCAN": {"on_each_member's_sign": {"agree": 2, "disagree": 0}, "on_each_pair's_order": {"agree": 1, "disagree": 0}, "mean_difference": -0.0095, "mean_absolute_difference_as_percent_of_the_mean_size": 11.9, "mean_absolute_difference_in_changes_between_members_as_percent_of_their_mean_size": 3.4}, "RPBE against r²SCAN": {"on_each_member's_sign": {"agree": 2, "disagree": 0}, "on_each_pair's_order": {"agree": 1, "disagree": 0}, "mean_difference": 0.0015, "mean_absolute_difference_as_percent_of_the_mean_size": 24.4, "mean_absolute_difference_in_changes_between_members_as_percent_of_their_mean_size": 44.3}}}]}